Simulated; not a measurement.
{"formula": "AuGeAs2", "space_group": "I-42d", "property": "Bader charges", "method": {"name": "r²SCAN, with Bader's analysis of the density", "program": "our DFT code", "known_error": "In our tests on over 100 crystals, our DFT code's and VASP's mean charges of an element differed by 0.01 e in the median, and by about 0.3 e at most, in perchlorates, where our DFT code's match a calculation with all the electrons."}, "notes": ["A Bader charge is not an oxidation state: in a salt it's usually smaller, and in an alloy it also counts how the atoms share the space.", "Our own script averages the atoms' charges, and gives any maximum of the density on a bond between two like atoms of a non-metal or metalloid to those atoms.", "Electrons between the atoms, as in an electride, count as an atom's unless the density has a maximum there.", "The values leave out spin–orbit coupling."], "structure": {"cell": {"a": 5.838, "c": 11.142}, "sites": [["Au", "4a", 0, 0, 0], ["Ge", "4b", 0, 0, 0.5], ["As", "8d", 0.256, 0.25, 0.125]], "relaxed_in": "r²SCAN", "starting_structure": "a calculated one from the Alexandria database"}, "values": {"mean_charges_e": {"Au": -0.24, "Ge": 0.45, "As": -0.1}, "mean_basin_volumes_Å3": {"Au": 26.5, "Ge": 20.2, "As": 24.1}}, "ground_state": {"method": "r²SCAN", "program": "our DFT code", "energy_above_hull_meV_per_atom": 129, "magnetic_order": "none"}, "run_times": {"this_property": ["Our DFT code, r²SCAN single point with Bader charges (8 atoms, 432 k-points): 48 s on 4 vCPUs (Intel Xeon)."]}}